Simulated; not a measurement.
{"formula": "LiSrHg2F8", "space_group": "P-1", "property": "orbital make-up of the electronic states", "method": {"name": "r²SCAN, with Löwdin's projections of the states", "program": "our DFT code", "known_error": "In our tests on 61 crystals, our DFT code and VASP agreed within 0.05 eV on a centre and 1 point on a share nine times in ten, but another choice of orbitals often changes a share by 10 to 60% of itself, and typically moves a centre by 0.1 eV, or by 0.3 for an early metal's d and 0.7 for a metal's p."}, "notes": ["Our DFT code projects the states on free atoms' orbitals, made orthogonal by Löwdin's method, and our own script averages over energy, so counts and shares are approximate.", "A shell's centre is the mean energy of the middle 80% of its filled states, over all its element's atoms, and its marks are the means around their 10% and 90% points. Its count includes its share of the bonds, so a formally empty shell has one too.", "What a shell has below the lowest energy that is counted, as in the 2s bands of N, O and F, is left out, so its count can be short.", "Energies are from the Fermi level, and states are counted down to −12 eV, or −17 for Hg 5d. A shell may have gaps between its marks, so its centre is a mean and needn't be a level. Weight in a distant band can pull a mark far out, and the centre too.", "Densities of states are of both spins, and are converged to about 5%, except beside narrow peaks and in dips. Those at the Fermi level are averaged over about 0.1 eV, so beside a steep edge they take in its tail.", "The rest of the states lies in shells that aren't named, such as most elements' outer s, or in no orbital, as between the atoms. Most metals' empty p shells aren't projected on, so their neighbours' counts and shares take in part of that weight.", "The empty d shell of Sr is projected on for the shares, and not for the counts.", "The d shell of Sr is wide enough to take in part of the neighbours' states, so its weight at the Fermi level can be too high.", "These states are calculated without spin–orbit coupling, which would split Hg 5d.", "The remaining notes are on the crystal's structure and ground state.", "Without a U, r²SCAN can turn an insulating oxide or halide with moments into a metal.", "r²SCAN can give a metal moments that are too large, or that the real one lacks, and can choose the wrong order."], "caution": "The crystal's structure or ground state is in some doubt; see the notes after the results.", "structure": {"cell": {"a": 4.038, "b": 5.443, "c": 7.823, "alpha": 90.41, "beta": 88.57, "gamma": 86.14}, "sites": [["Li", "1a", 0, 0, 0], ["Sr", "1b", 0, 0, 0.5], ["Hg", "2i", 0.4712, 0.5312, 0.7704], ["F", "2i", 0.0518, 0.8164, 0.7941], ["F", "2i", 0.0518, 0.6654, 0.2864], ["F", "2i", 0.4431, 0.2475, 0.9585], ["F", "2i", 0.4722, 0.2518, 0.4601]], "relaxed_in": "r²SCAN", "starting_structure": "a calculated one from the Alexandria database"}, "values": {"filled_shells": {"Hg 5d": {"electrons_per_atom": 9.7, "centre_eV": -4.47, "lower_mark_eV": -5.7, "upper_mark_eV": -1.5}, "F 2p": {"electrons_per_atom": 5.7, "centre_eV": -2.42, "lower_mark_eV": -4.7, "upper_mark_eV": -1.2}}, "states_at_the_fermi_level_per_eV_per_atom": 0.45, "mean_states_per_eV_per_atom_in_ranges_from_the_fermi_level": {"−1.5 to 0 eV": 0.61, "−0.3 to 0 eV": 0.28, "0 to 0.3 eV": 0.28, "0 to 1.5 eV": 0.056}, "shares_at_the_fermi_level_percent": {"F 2p": 66, "Hg 5d": 32, "Sr 4d": 1, "the rest": 2}, "states_at_the_fermi_level_per_eV_per_atom_of_its_element": {"Sr 4d": 0.035, "Hg 5d": 0.88, "F 2p": 0.45}}, "ground_state": {"method": "r²SCAN", "program": "our DFT code", "energy_above_hull_meV_per_atom": 61, "magnetic_order": "ferromagnetic", "kind_of_order_is_decided_in_this_method": false}, "notes_on_the_results": {"notes": ["Within 1.5 eV of the Fermi level the density of states, per eV and atom and averaged over about 0.1 eV, is highest (1.86) at the lower end of that range. Within 1.5 eV of the Fermi level it is lowest (0.000) at the upper end of that range.", "The remaining notes are on the crystal's structure and ground state.", "The magnetic order is undecided, since the lowest states are too close to rank with confidence.", "The ground state's Fermi level lies about 0.2 eV below a gap of about 2.8 eV, with 1 hole between them for every 12 atoms."]}, "run_times": {"this_property": ["Our DFT code, r²SCAN single point with density of states, 2 runs (12 atoms, 315 k-points, 1,728-point k-mesh for the density of states, spin-polarised): 2.8 to 3.1 min each on 16 vCPUs (Intel Xeon).", "Of these, the runs added for the analysis of the shells (methods run: r²SCAN) used 50 vCPU-minutes.", "Of these, the runs added for the analysis of the Fermi level (methods run: r²SCAN) used 44 vCPU-minutes.", "A calculation may also rest on runs that weren't added for it."]}}